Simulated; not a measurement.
{"formula": "KSb5S8", "space_group": "Pc", "property": "relaxed structure and ground state", "method": {"name": "PBE", "program": "VASP 6.6.1", "in_general": "The crystal is relaxed with density functional theory in VASP, a plane-wave PAW code, using PBE, a GGA functional, with spin. DFT starts from a learned potential's guess (PET-MAD or PET-OMat) where that lies near the starting structure, and from the starting structure too where the guess goes far. A few collinear magnetic orders are tried wherever a moment survives, and the relaxation keeps the starting symmetry unless such an order lowers it. All this is at 0 K, for perfectly ordered crystals, without zero-point energy, spin–orbit coupling, a Hubbard U or long-range dispersion forces. VASP gives the energies, forces and stresses, and our own optimiser moves the atoms and the cell, with the stress corrected for the finite cutoff."}, "values": {"volume_Å3_per_atom": 28.05, "density_g_per_cm3": 3.82, "formation_energy_eV_per_atom": -0.397, "band_gap_eV": 1.57, "least_direct_gap_eV": 1.6, "magnetic_order": "none"}, "structure": {"cell": {"a": 8.761, "b": 19.709, "c": 12.634, "beta": 133.93}, "sites": [["K", "2a", 0, 0.0505, 0], ["K", "2a", 0.0552, 0.447, 0.2609], ["Sb", "2a", 0.0885, 0.1295, 0.7408], ["Sb", "2a", 0.2858, 0.2621, 0.2602], ["Sb", "2a", 0.2844, 0.2305, 0.5649], ["Sb", "2a", 0.4317, 0.3689, 0.0575], ["Sb", "2a", 0.5207, 0.0447, 0.4709], ["Sb", "2a", 0.4955, 0.4616, 0.716], ["Sb", "2a", 0.6807, 0.1527, 0.3017], ["Sb", "2a", 0.7129, 0.2165, 0.0138], ["Sb", "2a", 0.8649, 0.2866, 0.8136], ["Sb", "2a", 0.9381, 0.3503, 0.5375], ["S", "2a", 0.0695, 0.1629, 0.2253], ["S", "2a", 0.0498, 0.3962, 0.8459], ["S", "2a", 0.0808, 0.1114, 0.5439], ["S", "2a", 0.101, 0.4605, 0.5529], ["S", "2a", 0.2679, 0.2791, 0.7385], ["S", "2a", 0.3025, 0.2264, 0.0833], ["S", "2a", 0.4511, 0.0824, 0.9627], ["S", "2a", 0.4735, 0.4048, 0.2633], ["S", "2a", 0.5071, 0.3401, 0.6035], ["S", "2a", 0.5245, 0.0373, 0.2782], ["S", "2a", 0.524, 0.4915, 0.0481], ["S", "2a", 0.6534, 0.1976, 0.472], ["S", "2a", 0.6573, 0.1684, 0.8116], ["S", "2a", 0.8792, 0.3237, 0.0126], ["S", "2a", 0.9019, 0.0194, 0.6946], ["S", "2a", 0.9169, 0.2937, 0.3522]], "relaxed_in": "PBE", "starting_structure": "a calculated one from the Materials Project", "before_relaxation": {"space_group": "Pc", "cell": {"a": 8.375, "b": 19.658, "c": 12.339, "beta": 131.91}, "sites": [["K", "2a", 0, 0.0506, 0], ["K", "2a", 0.0701, 0.4425, 0.2672], ["Sb", "2a", 0.0694, 0.1277, 0.739], ["Sb", "2a", 0.2727, 0.2591, 0.261], ["Sb", "2a", 0.2852, 0.2284, 0.5671], ["Sb", "2a", 0.4382, 0.3729, 0.059], ["Sb", "2a", 0.4984, 0.0451, 0.4709], ["Sb", "2a", 0.4991, 0.4591, 0.72], ["Sb", "2a", 0.6744, 0.1516, 0.2994], ["Sb", "2a", 0.695, 0.2163, 0.0095], ["Sb", "2a", 0.8708, 0.2893, 0.8156], ["Sb", "2a", 0.9265, 0.3507, 0.5367], ["S", "2a", 0.0456, 0.1606, 0.2173], ["S", "2a", 0.0553, 0.4003, 0.8542], ["S", "2a", 0.0817, 0.1117, 0.5479], ["S", "2a", 0.1004, 0.459, 0.5546], ["S", "2a", 0.2536, 0.2793, 0.734], ["S", "2a", 0.3062, 0.2233, 0.0896], ["S", "2a", 0.4256, 0.0807, 0.9591], ["S", "2a", 0.4696, 0.4059, 0.2628], ["S", "2a", 0.5157, 0.341, 0.6089], ["S", "2a", 0.5184, 0.037, 0.2827], ["S", "2a", 0.5389, 0.4934, 0.0532], ["S", "2a", 0.6364, 0.1969, 0.4676], ["S", "2a", 0.6543, 0.1684, 0.8114], ["S", "2a", 0.8676, 0.3228, 0.0107], ["S", "2a", 0.8795, 0.0176, 0.6876], ["S", "2a", 0.9205, 0.2935, 0.3573]]}}, "notes_on_the_results": {"notes": ["Relaxed KSb₅S₈: space group Pc, 56 atoms in the primitive cell, 28.05 Å³ per atom, 3.82 g/cm³", "Neighbours: K1 has 7 S at 3.19 to 3.46 Å [1 more S at 4.03 Å]. K2 has 9 S at 3.28 to 3.88 Å. Sb1, Sb4 and Sb5 have 4 S (3 at 2.46 to 2.58 and 1 at 3.13 to 3.23 Å) [SbS₃ trigonal pyramid; more S from 3.35 Å]. Sb2 has 5 S at 2.44 to 3.24 Å [1 more S at 3.64 Å]. Sb3 has 5 S at 2.49 to 2.85 Å [SbS₅ square pyramid]. Sb6 has 4 S at 2.48 to 2.82 Å [SbS₄, all to one side, with angles of 80 to 164°]. Sb7 has 5 S (4 at 2.49 to 2.83 and 1 at 3.25 Å) [1 more S at 3.52 Å]. Sb8 has 5 S (3 at 2.44 to 2.57 and 2 at 3.16 to 3.26 Å) [SbS₃ trigonal pyramid; 1 more S at 3.63 Å]. Sb9 has 5 S (3 at 2.54 to 2.56 and 2 at 2.95 to 3.10 Å). Sb10 has 4 S (3 at 2.48 to 2.57 and 1 at 3.19 Å) [SbS₃ trigonal pyramid; 1 more S at 3.41 Å]. S1 and S2 have 2 Sb at 2.49 to 2.56 Å (95 to 103° apart) and 1 K at 3.28 to 3.31 Å. S3 has 3 Sb (1 at 2.47, 1 at 2.73 and 1 at 2.85 Å) and 1 K at 3.23 Å. S4, S10, S11 and S15 have 2 Sb at 2.46 to 2.58 Å (95 to 117° apart) and 2 K at 3.29 to 3.51 Å. S5 has 3 Sb (1 at 2.49, 1 at 2.57 and 1 at 3.16 Å, the nearest two 93° apart). S6 has 4 Sb (1 at 2.44 and 3 at 2.83 to 3.13 Å). S7 has 3 Sb (1 at 2.54, 1 at 2.56 and 1 at 3.26 Å, the nearest two 119° apart). S8 has 4 Sb (2 at 2.47 to 2.74 and 2 at 3.19 to 3.24 Å, the nearest two 92° apart) and 1 K at 3.74 Å. S9 has 3 Sb (1 at 2.54, 1 at 2.72 and 1 at 2.82 Å) and 1 K at 3.88 Å. S12 has 4 Sb (2 at 2.49 to 2.68 and 2 at 3.15 to 3.23 Å, the nearest two 94° apart). S13 has 3 Sb (1 at 2.44, 1 at 2.79 and 1 at 2.95 Å) and 1 K at 3.19 Å. S14 has 3 Sb (1 at 2.54, 1 at 2.57 and 1 at 2.91 Å, the nearest two 97° apart) and 1 K at 3.38 Å. S16 has 5 Sb (2 at 2.48 to 2.67 and 3 at 3.25 to 3.63 Å, the nearest two 91° apart) and 1 K at 3.72 Å. The shortest Sb–Sb distance is 3.67 Å.", "DFT ends in this structure both from the starting structure and from a learned potential's guess.", "Formation energy: −0.397 eV per atom, from bcc K (space group Im-3m), rhombohedral Sb (space group R-3m) and orthorhombic S₈ (space group Fddd).", "Magnetism: no moments survive from a start with parallel spins.", "Band gap (PBE): 1.57 eV, indirect, from a point near k = (0.25, 0, 0.19) to a point near k = (0.41, 0, −0.44). The least direct gap is 1.60 eV, at a point near k = (0.1, 0.44, 0.27). Here k is in the reciprocal axes of the conventional cell."]}, "run_times": {"this_calculation": ["The learned potential PET-MAD, first guess at the structure, which DFT may not use (56 atoms): 15 s on 4 vCPUs (Intel Xeon).", "VASP, PBE single point, 3 runs (56 atoms): from 12 min (4 k-points, spin-polarised, light settings) to 22 min (16 k-points) on 32 vCPUs, summing to 48 min.", "The learned potential PET-OMat, finite-difference Hessian to precondition DFT's relaxation, 3 runs (56 atoms): 35 to 36 s each on 4 vCPUs (AMD EPYC), summing to 1.8 min.", "VASP, PBE relaxation, 3 runs (56 atoms, 4 k-points): from 20 min (3 steps) to 62 min (8 steps) on 32 vCPUs, summing to 1.7 h.", "VASP, PBE single point with band energies (56 atoms, 8 k-points, bands at 181 k-points): 9.9 h on 32 vCPUs (AMD EPYC).", "Together these used 399 vCPU-hours."]}}